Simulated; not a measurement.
{"formula": "BaSnP2Se8", "space_group": "P-3", "property": "band gap under pressure", "method": {"name": "r²SCAN+rVV10, from cells of slightly less and more volume with the shape and atoms relaxed, at 0 K", "program": "dft", "known_error": "In our tests of r²SCAN on nine mostly stiff crystals without moments, the gap's dE/d ln V was on average 1.0 eV from the measured one and its dE/dP 7 meV per GPa, though a soft crystal's error per GPa can be many times that."}, "notes": ["The slopes leave out spin–orbit coupling, which can change them."], "caution": "Some of these results are doubtful; see the notes after them.", "values": {"gap_slope_with_pressure_meV_per_GPa": -33.1, "gap_slope_with_log_volume_eV": 1.12, "least_direct_gap_slope_with_log_volume_eV": 0.92, "hydrostatic_bulk_modulus_GPa": 33.7}, "structure": {"cell": {"a": 6.276, "c": 9.276}, "sites": [["Ba", "1a", 0, 0, 0], ["Sn", "1b", 0, 0, 0.5], ["P", "2d", "1/3", "2/3", 0.252], ["Se", "2d", "1/3", "2/3", 0.0204], ["Se", "6g", 0.0174, 0.3478, 0.6835]], "relaxed_in": "r²SCAN+rVV10", "starting_structure": "a calculated one from the Alexandria database"}, "ground_state": {"method": "r²SCAN+rVV10", "program": "dft", "energy_above_hull_meV_per_atom": 84, "band_gap_eV": 0.27, "band_gap_with_spin_orbit_eV": 0.28, "magnetic_order": "none"}, "notes_on_the_results": {"notes": ["With 1% less and more volume (steps of 0.01 in ln V), and the shape and atoms relaxed, the pressure changes by +0.35 and −0.33 GPa, which is a bulk modulus of 33.7 GPa. Each 1% of volume changes a by 0.30% and c by 0.40%.", "The r²SCAN+rVV10 gap changes by −10 meV when squeezed and by +12 meV when stretched, so dE/d ln V is 1.12 eV and dE/dP is −33.1 meV per GPa.", "The least direct gap changes by −8 meV when squeezed and by +10 meV when stretched, so its dE/d ln V is 0.92 eV and its dE/dP is −27.2 meV per GPa.", "A slope of under 1 eV in the volume is within the method's error, so even its sign is unsure.", "The remaining notes are on the crystal's structure and ground state.", "In r²SCAN+rVV10, a gap as narrow as this crystal's is often half the real one, or less."]}, "run_times": {"this_property": ["r²SCAN+rVV10 relaxation in a fixed cell, 5 runs (12 atoms, 150 k-points): from 10 s (1 step) to 31 s (5 steps) on 16 vCPUs, summing to 1.8 min.", "r²SCAN+rVV10 single point with band energies, 3 runs (12 atoms, 81 k-points, bands at 90 k-points): 21 to 27 s each on 16 vCPUs (Intel Xeon), summing to 74 s.", "Together these used 48 vCPU-minutes."]}}